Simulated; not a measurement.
{"formula": "SrAg9Zn3", "space_group": "C2/m", "property": "electric field gradients and quadrupole couplings", "method": {"name": "r²SCAN", "program": "dft", "known_error": "In our tests on 74 crystals, 83 quadrupole couplings of various elements lay typically 10% from the measured ones, and within 25% four times in five, though small ones can be far off."}, "notes": ["The gradients are for atoms at rest. Vzz is the tensor's principal value of largest size. A coupling is the size of eQVzz/h, for the isotope's tabulated quadrupole moment Q (Stone, IAEA, INDC(NDS)-0833, 2021). A site's number counts its element's sites in the structure's order."], "caution": "Some of these results are doubtful; see the notes after them.", "structure": {"cell": {"a": 5.267, "b": 13.549, "c": 7.034, "beta": 109.4}, "sites": [["Sr", "2a", 0, 0, 0], ["Ag", "2c", 0, 0, 0.5], ["Ag", "8j", 0.0946, 0.3874, 0.2207], ["Ag", "8j", 0.1552, 0.1792, 0.3471], ["Zn", "2d", 0, 0.5, 0.5], ["Zn", "4e", 0.25, 0.25, 0]], "relaxed_in": "r²SCAN", "starting_structure": "a calculated one from the Alexandria database"}, "values": {"sites": {"Sr": {"Vzz_1e21_V_per_m2": 0.49, "asymmetry": 0.59, "isotope": "87Sr", "quadrupole_coupling_size_MHz": 3.63, "highest_NQR_line_MHz": 0.588}, "Ag1": {"Vzz_1e21_V_per_m2": 7.57, "asymmetry": 0.29}, "Ag2": {"Vzz_1e21_V_per_m2": -5.75, "asymmetry": 0.1}, "Ag3": {"Vzz_1e21_V_per_m2": 3.7, "asymmetry": 0.84}, "Zn1": {"Vzz_1e21_V_per_m2": -4.6, "asymmetry": 0.21, "Vzz_axis": "at 39° to its shortest bond (to Ag)", "isotope": "67Zn", "quadrupole_coupling_size_MHz": 13.6, "highest_NQR_line_MHz": 4.04}, "Zn2": {"Vzz_1e21_V_per_m2": -2.09, "asymmetry": 0.92, "Vzz_axis": "at 40° to its shortest bond (to Zn)", "isotope": "67Zn", "quadrupole_coupling_size_MHz": 6.18, "highest_NQR_line_MHz": 1.65}}}, "ground_state": {"method": "r²SCAN", "program": "dft", "energy_above_hull_meV_per_atom": 0, "magnetic_order": "none"}, "notes_on_the_results": {"notes": ["At Zn2, a coarser mesh of k-points changes the gradient by 5%.", "At Sr, Ag1, Ag2 and Ag3, a coarser mesh of k-points may change the gradient by up to a quarter, or by 0.04 × 10²¹ V/m² where it is small.", "Where the asymmetry is near 1, Vzz's sign and axis say little."]}, "run_times": {"this_property": ["r²SCAN single point with electric field gradients, 2 runs (13 atoms): 23 s (420 k-points) and 39 s (864 k-points) on 16 vCPUs (AMD EPYC)."]}}